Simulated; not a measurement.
{"formula": "RbSrVF6", "space_group": "Imma", "property": "electric field gradients and quadrupole couplings", "method": {"name": "r²SCAN+U (U = 1 eV on V)", "program": "dft", "known_error": "In our tests on 74 crystals, none a known magnet or with a U, 83 quadrupole couplings lay typically 10% from the measured ones, but small ones can be far off, and in four salts with nearly degenerate d orbitals Fe's Mössbauer splittings were mostly 1.6 to 3 times too large."}, "notes": ["The gradients are for atoms at rest. Vzz is the tensor's principal value of largest size. A coupling is the size of eQVzz/h, for the isotope's tabulated quadrupole moment Q (Stone, IAEA, INDC(NDS)-0833, 2021). A site's number counts its element's sites in the structure's order.", "The gradients are those of the magnetic state, whose order, uneven filling of the orbitals or slight distortion can give a site a gradient or an asymmetry that the structure's symmetry forbids. Where it makes a site's atoms differ, the largest is given. An NQR line leaves out the hyperfine field of that order, which would split it.", "The remaining notes are on the crystal's structure and ground state.", "In our tests on five chlorides and bromides, the gap in r²SCAN with a U was up to 1.5 eV too narrow. We have tested no fluoride, whose gap may be several eV too narrow.", "r²SCAN+U can choose the wrong magnetic order, or give one to a crystal that really has none."], "caution": "Some of these results are doubtful; see the notes after them.", "values": {"sites": {"Rb": {"Vzz_1e21_V_per_m2": 3.81, "asymmetry": 0.32, "isotope": "87Rb", "quadrupole_coupling_size_MHz": 12.3, "highest_NQR_line_MHz": 6.24}, "Sr": {"Vzz_1e21_V_per_m2": -7.72, "asymmetry": 0.82, "isotope": "87Sr", "quadrupole_coupling_size_MHz": 56.9, "highest_NQR_line_MHz": 8.94}, "V": {"Vzz_1e21_V_per_m2": -5.89, "asymmetry": 0.09, "Vzz_axis": "towards a neighbouring F", "isotope": "51V", "quadrupole_coupling_size_MHz": 7.4, "highest_NQR_line_MHz": 1.59}, "F1": {"Vzz_1e21_V_per_m2": 6.04, "asymmetry": 0.51}, "F2": {"Vzz_1e21_V_per_m2": -0.28, "asymmetry": 0.77}, "F3": {"Vzz_1e21_V_per_m2": 5.01, "asymmetry": 0.33}}}, "structure": {"cell": {"a": 7.5, "b": 7.878, "c": 10.164}, "sites": [["Rb", "4e", 0, 0.25, 0.5948], ["Sr", "4a", 0, 0, 0], ["V", "4c", 0.25, 0.25, 0.25], ["F", "4e", 0, 0.25, 0.1783], ["F", "4e", 0, 0.25, 0.8727], ["F", "16j", 0.2123, 0.079, 0.3798]], "relaxed_in": "r²SCAN+U (U = 1 eV on V)", "starting_structure": "a calculated one from the Alexandria database"}, "ground_state": {"method": "r²SCAN+U", "program": "dft", "energy_above_hull_meV_per_atom": 23, "magnetic_order": "antiferromagnetic", "kind_of_order_is_decided_in_this_method": false}, "notes_on_the_results": {"notes": ["Among the atoms of V, Vzz lies along 2 different directions.", "By Löwdin's projections, V's d orbitals hold 3.11 electrons, and dxy + dx²−y² − (dxz + dyz)/2 − dz² is −0.65, with z along the axis of Vzz. These counts move charge from anions to cations, so they compare only between sites with like neighbours, and to about 0.03 electron. A positive imbalance makes Vzz more positive, but uneven p orbitals, which aren't counted, often outweigh it.", "Where the asymmetry is near 1, Vzz's sign and axis say little.", "The remaining notes are on the crystal's structure and ground state.", "The magnetic order is undecided, since the lowest states are too close to rank with confidence.", "The gap depends on the order: in r²SCAN+U and on the same k-points, another state, with a net moment of 2.0 μB per formula unit, has a gap that is 0.22 eV narrower.", "The electrons with a U may settle in several states, and this is the lowest that a search found in this cell."]}, "run_times": {"this_property": ["r²SCAN+U single point with electric field gradients (18 atoms, 5×5×5 k-mesh, spin-polarised): 13 s on 16 vCPUs (AMD EPYC).", "r²SCAN+U single point (18 atoms, 5×5×5 k-mesh, spin-polarised): 39 s on 16 vCPUs (Intel Xeon).", "Together these used 14 vCPU-minutes."]}}